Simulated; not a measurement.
{"formula": "W5B21", "space_group": "P6_3/m", "property": "the elastic constants, and the bulk, shear and Young's moduli, in a hybrid", "method": {"name": "small strains in a hybrid, starting from the crystal as relaxed in B3LYP", "program": "dft", "run_in": "B3LYP", "as_run": ["The DFT code strained the relaxed crystal in B3LYP. Its stresses are corrected for a coarse k-mesh by runs of r²SCAN. r²SCAN has next to no gap there, so that correction is rough. With unscreened exchange a metal's shear constants may be further off. In our tests of HSE06 on six metals, a third fewer k-points along each axis of the coarse mesh moved the bulk modulus by up to 1% and the shear modulus by up to 17%."], "by_quantity": ["elastic constant C₁₁, elastic constant C₁₂, elastic constant C₁₃, elastic constant C₃₃, elastic constant C₄₄, elastic constant C₆₆: B3LYP; perhaps far from converged in the k-mesh; in the model cell's axes, which needn't be the real crystal's", "isotropic Poisson's ratio, isotropic shear modulus, isotropic Young's modulus: B3LYP; perhaps far from converged in the k-mesh"], "in_general": "The crystal is strained slightly along each independent direction, in the hybrid that relaxed it and its own magnetic order. Each cell's atoms are relaxed on a coarse k-mesh, and r²SCAN's change of stress on a fine one corrects for that, except in a magnetic or correlated insulator, or where a strain nearly closes r²SCAN's gap. The moduli are Hill's means at 0 K. The DFT code relaxes the crystal and each strained cell's atoms, and gives the stresses. Our own scripts combine them and fit the constants.", "caveats": ["A hybrid's shear constants of a metal may be far from converged on this k-mesh, and any instability may be the mesh's. In one test in PBE0, C₁₁ − C₁₂ ran from −29 to +86 GPa over five meshes.", "Those differ slightly, which adds to the error of any difference between the runs, and can by itself fail a check.", "The compound usually called WB₄ is really about WB₄.₂, with triangles of B in place of a third of the W on one site, at random. This is an ordered model of it. Stoichiometric WB₄, made under high pressure, is calculated apart."]}, "values": {"bulk_modulus_in_GPa": 284, "shear_modulus_in_GPa": 248, "Young's_modulus_in_GPa": 575}, "structure": {"cell": {"a": 8.979, "c": 6.413}, "sites": [["W", "2a", 0, 0, 0.25], ["W", "2c", "1/3", "2/3", 0.25], ["W", "6h", -0.0005, 0.336, 0.25], ["B", "6h", 0.5481, 0.3373, 0.25], ["B", "12i", 0.1106, 0.2221, 0.0015], ["B", "12i", 0.1109, 0.5537, -0.0067], ["B", "12i", 0.2196, 0.4438, -0.0056]], "relaxed_in": "B3LYP", "starting_structure": "a guess, made by ordering the partly filled sites of the structure that Lech et al. measured in 2015"}, "notes_on_the_results": {"notes": ["The DFT code strained the relaxed crystal in B3LYP. Its stresses are corrected for a coarse k-mesh by runs of r²SCAN. r²SCAN has next to no gap there, so that correction is rough. With unscreened exchange a metal's shear constants may be further off. In our tests of HSE06 on six metals, a third fewer k-points along each axis of the coarse mesh moved the bulk modulus by up to 1% and the shear modulus by up to 17%.", "Elastic constants in GPa (atoms relaxed under strains of about 2%, x along a and y in the plane of a and b): C₁₁ = 629, C₁₂ = 102, C₁₃ = 138, C₃₃ = 543, C₄₄ = 252.", "A polycrystal, by Hill's mean: bulk modulus 284 GPa, shear modulus 248 GPa, Young's modulus 575 GPa, Poisson's ratio 0.16.", "Held at B3LYP's lattice and not its own, and with its atoms relaxed, r²SCAN gives a bulk modulus of 279 GPa and a shear modulus of 249 GPa."]}, "run_times": {"this_calculation": ["r²SCAN relaxation in a fixed cell for the elastic constants, 5 runs (52 atoms, 324 k-points): from 78 s (5 steps) to 15 min (7 steps) on 16 vCPUs, summing to 25 min.", "B3LYP relaxation in a fixed cell for the elastic constants, 4 runs (52 atoms, 12 k-points): from 3.2 min to 22 min (both of those: 6 steps) on 16 vCPUs, summing to 42 min.", "r²SCAN single point for the elastic constants, 3 runs (52 atoms, 12 k-points): 15 to 21 s each on 4 vCPUs (Intel Xeon), summing to 51 s.", "r²SCAN single point for the elastic constants (52 atoms, 12 k-points): 9 s on 16 vCPUs (Intel Xeon).", "r²SCAN single point for the elastic constants, 4 runs (52 atoms, 324 k-points): 16 to 57 s each on 16 vCPUs, summing to 2.5 min.", "Together these used 19 vCPU-hours."]}}